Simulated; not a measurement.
{"formula": "Sr6Au5Sn", "space_group": "Immm", "property": "Mössbauer parameters", "of": {"nucleus": "119Sn"}, "method": {"name": "r²SCAN", "program": "dft", "known_error": "In our tests its isomer shifts missed 27 measured ones by 0.12 mm/s on average, and its splittings were typically a quarter off, and too large for tin(II)."}, "notes": ["The parameters are for atoms at rest. Velocities are for the γ ray of 23.87 keV. The splitting has the sign of eQVzz, for the excited level's tabulated quadrupole moment Q of −132 mb (Stone, IAEA, INDC(NDS)-0833, 2021).", "The isomer shift is against CaSnO₃ or SnO₂, from the density at the nucleus by a straight line that is fitted to the measured shifts of 27 sites. How well it ranks similar crystals hasn't been tested.", "Spin–orbit coupling is left out, which can move the gradients at and beside Au and Sn. In our tests it moved some heavy elements' by next to nothing, and Bi's in Bi₂Se₃ by over half.", "Where the asymmetry is near 1, the signs and Vzz's axis say little."], "structure": {"cell": {"a": 5.395, "b": 7.81, "c": 16.316}, "sites": [["Sr", "4g", 0, 0.242, 0], ["Sr", "8l", 0, 0.2524, 0.3314], ["Au", "2b", 0, 0.5, 0.5], ["Au", "4i", 0, 0, 0.1669], ["Au", "4j", 0.5, 0, 0.336], ["Sn", "2c", 0.5, 0.5, 0]], "relaxed_in": "r²SCAN", "starting_structure": "a calculated one from the Alexandria database"}, "values": {"sites": {"Sn": {"isomer_shift_mm_per_s": 2.09, "quadrupole_splitting_mm_per_s": 0.72, "Vzz_1e21_V_per_m2": -7.77, "asymmetry": 0.84, "Vzz_axis": "along b"}}}, "ground_state": {"method": "r²SCAN", "program": "dft", "energy_above_hull_meV_per_atom": 67, "magnetic_order": "none"}, "notes_on_the_results": {"notes": ["By Löwdin's projections, Sn's valence shell holds 1.34 s and 3.14 p electrons, of which the p orbital along the axis of Vzz holds 1.09 electrons, and the two across it 1.02 each on average. These counts move charge from anions to cations, so they compare only between sites with like neighbours, and to about 0.03 electron. In our tests an imbalance of under 0.2 electron followed the gradient poorly. In a few test crystals an s electron was worth about +3.6 mm/s of shift, and a p electron −0.4."]}, "run_times": {"this_property": ["r²SCAN single point with electric field gradients (12 atoms, 540 k-points): 13 s on 16 vCPUs (AMD EPYC).", "r²SCAN single point with electric field gradients (12 atoms, 243 k-points): 31 s on 4 vCPUs (AMD EPYC).", "r²SCAN single point (12 atoms, 243 k-points): 48 s on 4 vCPUs (AMD EPYC).", "Together these used 8.7 vCPU-minutes."]}}